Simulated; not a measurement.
{"material": "amorphous SiO₂/largely crystalline HfO₂ with an oxide layer of 75% Li and 25% Dy", "family": "dipole layers between amorphous silica and largely crystalline hafnia", "design": {"dopant": "Li", "codopant": "Dy", "share": 25}, "added_cations_1e14_per_cm2": {"Dy": 1.81, "Li": 5.44}, "method": "Learned potentials made this structure. NEP89 quenched the two films, and PET-MAD relaxed them, and then, with every mass set to 25 u, melted the middle of the stack at 5000 K, held it at 3200 K for 4.5 ps, cooled it to 1400 K in 9 ps and then to 100 K, and relaxed it. r²SCAN in our DFT code at 500 eV (PAW, Γ point, dipole correction) then relaxed it for up to 12 steps, towards 0.12 eV/Å. Atoms tagged 0 stayed where the potentials put them, and those tagged 2 moved as one body. The undoped stacks' and crystalline oxides' values were calculated beforehand in our DFT code, with the same PAW files. A threshold shift is the vacuum step of a blank, which is the same stack with a layer of HfO₂, less this stack's. The learned potential is poor for open 4f shells, so it melted Y in place of Dy, and only the DFT relaxation tells the two apart. There Dy is trivalent, with its 4f electrons held in the core, so their levels are left out of the gap.", "check_against_measurements": "This method missed its check: for six elements, differences between mean shifts were 0.32 V off, where 0.25 was allowed and predicting no change gives 0.44. That supports a large change's direction, and not its size. The other quantities are unchecked. Measured with Dy alone, in other stacks: about −0.25 V from a 1 nm cap, of which an unknown share reached the interface (Van Elshocht et al., Journal of Vacuum Science and Technology B 27, 209, 2009). No measured shift was compared for Li.", "limits": "There is no silicon channel, gate metal or fixed charge, and the layer was put at the interface by hand. The potentials have no explicit long-range electrostatics. PET-MAD's energies favour large dipoles more than r²SCAN's do, so it probably exaggerates differences between layers. The slab's free faces can set its gap. The melt's height is fixed by an assumed volume for each oxide, which the added thickness mostly repeats.", "note": "This is one small glass. Its step scatters from glass to glass by 0.6 to 1.2 V, depending on the layer, so only the mean of many is a prediction. A state's shares are as our DFT code divides it among the atoms, and another division would give other shares.", "caution": "Some of these results are doubtful; see the notes after them.", "zero_of_the_shifts": "The blank only adds HfO₂ to HfO₂, which should shift nothing, yet its vacuum step lies 0.26 ± 0.05 V from that of the stack with no layer, for an unknown cause. So the zero of these shifts is unsure by about that much, and those from the blank were mostly more negative than the measured ones.", "threshold_shift_of_all_cells_V": {"mean": -0.707, "standard_error": 0.075, "cells": 128, "mean_from_the_stack_with_no_layer": -0.443}, "r2SCAN": {"vacuum_step_hafnia_less_silica_eV": -0.139, "slab_gap_eV": 4.097, "highest_filled_state_shares": {"O": 0.95, "Si": 0.0, "Hf": 0.05, "Li": 0.0, "Dy": 0.0}, "lowest_empty_state_shares": {"O": 0.55, "Si": 0.03, "Hf": 0.33, "Li": 0.05, "Dy": 0.03}, "threshold_shift_V": -0.408, "largest_force_left_eV_per_angstrom": 0.095, "dopants": {"Dy": {"effective_coordination_number": 5.34, "oxygen_bond_angstrom": 2.275, "share_of_its_oxygens_on_Si": 0.5, "share_of_its_oxygens_on_Hf": 0.83}, "Li": {"effective_coordination_number": 3.4, "oxygen_bond_angstrom": 1.991, "share_of_its_oxygens_on_Si": 0.7, "share_of_its_oxygens_on_Hf": 0.65}}, "Si_O_Si_bridges": 40, "oxygens_on_one_Si": 16, "O_O_bonds": 0}, "structure_from_the_learned_potentials": {"cell_angstrom": [10.5, 10.5, 28.0], "elements": "O O Si Si O O O O O Si O O O Si Si Si O O Si O Si O O Si O Si O Si O O O O O O O Si Si O Si O Si Si Si O O O Si Si O Si O O O O Si O O Si O O O O O O Si O O O O O Si O Hf O O O O Hf Hf Hf O O O O O Hf O Hf O Hf O O O O Hf Hf O O Hf O O O Hf Hf Hf O O O O Hf O O Hf O O Hf Hf O O O O O O O O Hf O Hf O O O O Hf O O O Hf Hf O Hf O O Hf O O O O Li O Li Li Li O O Li Li Dy Dy", "tags": "01011100010100111110101100111011011000000010000101000001101110110101001122121222111121212111222212121112122211222112112212211112111212212221121211111111111111", "positions_angstrom": [[4.548, 9.423, 6.279], [7.406, 3.819, 10.814], [1.286, 8.733, 8.888], [0.366, 2.296, 9.864], [1.309, 4.721, 16.847], [1.208, 2.948, 11.088], [8.358, 1.677, 8.45], [8.595, 7.397, 7.743], [8.01, 4.345, 7.555], [4.394, 5.474, 9.999], [7.079, 8.586, 5.79], [9.927, 1.386, 10.845], [4.397, 6.359, 8.666], [4.321, 5.8, 7.17], [7.156, 0.949, 12.775], [4.054, 1.192, 12.219], [8.936, 8.724, 9.999], [9.524, 4.603, 12.216], [8.337, 5.022, 11.162], [0.946, 1.65, 8.432], [9.356, 7.348, 9.186], [2.76, 8.645, 8.201], [5.964, 1.498, 9.685], [5.237, 3.766, 15.926], [8.089, 6.135, 5.563], [7.242, 4.876, 6.21], [7.6, 0.188, 11.379], [4.642, 2.471, 9.59], [3.306, 9.772, 15.063], [6.336, 0.711, 5.308], [5.326, 6.061, 11.159], [2.87, 5.372, 10.549], [6.229, 2.314, 7.347], [6.727, 8.296, 11.345], [2.832, 5.328, 13.022], [0.662, 1.818, 6.821], [0.393, 9.435, 6.214], [3.767, 2.085, 8.281], [6.037, 2.273, 5.749], [2.039, 2.406, 6.245], [8.977, 3.139, 8.018], [6.831, 1.205, 8.347], [2.55, 9.206, 11.655], [0.237, 0.528, 5.915], [6.647, 10.227, 7.726], [4.456, 2.57, 5.608], [3.451, 2.866, 6.864], [8.113, 9.127, 11.344], [1.895, 8.942, 5.772], [2.335, 6.308, 11.815], [9.952, 2.892, 6.736], [6.951, 3.549, 5.238], [3.434, 4.455, 7.146], [9.718, 8.455, 5.62], [8.378, 7.651, 6.155], [3.577, 3.769, 15.918], [9.893, 3.518, 9.291], [3.227, 8.516, 6.627], [5.579, 1.426, 12.767], [0.811, 6.702, 11.868], [3.837, 10.215, 11.604], [3.613, 6.975, 6.299], [5.644, 7.319, 13.537], [4.948, 4.034, 9.545], [6.135, 9.835, 6.229], [8.818, 6.076, 10.02], [0.512, 7.299, 9.065], [9.12, 8.888, 12.609], [0.296, 9.447, 7.827], [5.799, 5.492, 6.604], [6.246, 6.967, 12.102], [1.555, 9.433, 10.337], [1.498, 0.021, 21.233], [5.332, 8.775, 20.753], [7.597, 6.044, 12.325], [0.129, 0.024, 22.705], [5.741, 4.502, 14.567], [9.334, 1.77, 22.333], [1.497, 7.021, 21.231], [9.334, 8.769, 22.335], [0.432, 9.472, 15.32], [8.075, 2.261, 12.923], [3.818, 2.488, 18.476], [7.185, 10.369, 13.956], [5.378, 7.024, 22.712], [5.428, 6.582, 15.336], [8.189, 0.02, 22.761], [7.04, 5.25, 18.509], [2.609, 1.771, 20.949], [8.9, 9.501, 14.868], [5.786, 2.326, 16.429], [3.866, 2.264, 10.998], [0.13, 7.024, 22.706], [8.189, 3.521, 22.76], [4.082, 8.769, 22.336], [6.746, 7.021, 21.238], [6.753, 3.363, 19.091], [0.082, 5.276, 20.748], [1.646, 0.592, 14.513], [7.857, 1.771, 20.949], [4.999, 10.45, 17.657], [0.922, 6.612, 14.787], [5.578, 1.679, 18.52], [1.497, 3.521, 21.232], [0.506, 8.834, 18.634], [8.189, 7.02, 22.762], [5.378, 0.023, 22.71], [7.858, 5.272, 20.948], [8.581, 7.651, 14.934], [2.262, 2.931, 17.439], [7.86, 8.77, 20.949], [5.378, 3.523, 22.712], [4.081, 5.27, 22.338], [7.669, 10.099, 16.378], [1.154, 3.494, 19.074], [4.082, 1.77, 22.338], [2.088, 8.212, 15.476], [8.9, 5.161, 17.985], [0.083, 8.775, 20.749], [5.331, 5.276, 20.754], [2.045, 8.546, 17.343], [0.129, 3.522, 22.704], [2.937, 3.522, 22.76], [9.133, 8.777, 18.094], [1.715, 1.466, 16.306], [10.213, 2.698, 12.63], [3.013, 1.605, 13.359], [6.747, 0.02, 21.238], [7.083, 0.235, 19.128], [5.923, 8.143, 16.426], [0.88, 3.57, 14.029], [2.937, 0.02, 22.76], [2.054, 4.951, 14.85], [0.082, 1.776, 20.747], [2.611, 8.771, 20.945], [1.379, 0.0, 19.116], [9.334, 5.271, 22.334], [6.746, 3.521, 21.238], [5.331, 1.776, 20.754], [0.282, 5.21, 18.55], [1.07, 6.932, 19.108], [2.936, 7.02, 22.759], [7.172, 9.028, 18.037], [2.609, 5.271, 20.947], [3.486, 6.625, 15.45], [6.832, 7.145, 19.02], [1.645, 9.572, 12.92], [6.711, 3.746, 12.889], [3.181, 7.716, 11.696], [8.083, 2.054, 10.609], [9.105, 1.422, 19.486], [2.691, 3.686, 11.821], [5.755, 5.051, 16.942], [10.356, 0.963, 13.668], [3.061, 10.087, 18.044], [0.039, 10.225, 11.996], [5.483, 10.287, 15.582], [9.74, 6.691, 13.31]]}, "structure_after_r2SCAN": {"cell_angstrom": [10.5, 10.5, 28.0], "elements": "O O Si Si O O O O O Si O O O Si Si Si O O Si O Si O O Si O Si O Si O O O O O O O Si Si O Si O Si Si Si O O O Si Si O Si O O O O Si O O Si O O O O O O Si O O O O O Si O Hf O O O O Hf Hf Hf O O O O O Hf O Hf O Hf O O O O Hf Hf O O Hf O O O Hf Hf Hf O O O O Hf O O Hf O O Hf Hf O O O O O O O O Hf O Hf O O O O Hf O O O Hf Hf O Hf O O Hf O O O O Li O Li Li Li O O Li Li Dy Dy", "tags": "01011100010100111110101100111011011000000010000101000001101110110101001122121222111121212111222212121112122211222112112212211112111212212221121211111111111111", "positions_angstrom": [[4.548, 9.423, 6.279], [7.453, 3.703, 10.79], [1.286, 8.733, 8.888], [0.366, 2.26, 9.863], [1.455, 4.332, 16.832], [1.248, 2.849, 11.078], [8.358, 1.677, 8.45], [8.595, 7.397, 7.743], [8.01, 4.345, 7.555], [4.435, 5.432, 9.978], [7.079, 8.586, 5.79], [9.931, 1.322, 10.815], [4.397, 6.359, 8.666], [4.321, 5.8, 7.17], [7.226, 0.816, 12.837], [4.135, 1.087, 12.201], [8.915, 8.632, 10.026], [9.593, 4.463, 12.165], [8.399, 4.902, 11.128], [0.946, 1.65, 8.432], [9.36, 7.292, 9.188], [2.76, 8.645, 8.201], [5.965, 1.455, 9.683], [5.375, 3.365, 15.851], [8.089, 6.135, 5.563], [7.242, 4.876, 6.21], [7.666, 0.067, 11.435], [4.656, 2.444, 9.595], [3.388, 9.456, 15.004], [6.336, 0.711, 5.308], [5.387, 5.977, 11.137], [2.916, 5.279, 10.523], [6.229, 2.314, 7.347], [6.742, 8.201, 11.465], [2.876, 5.215, 12.998], [0.662, 1.818, 6.821], [0.393, 9.435, 6.214], [3.767, 2.085, 8.281], [6.037, 2.273, 5.749], [2.039, 2.406, 6.245], [8.977, 3.139, 8.018], [6.831, 1.205, 8.347], [2.633, 9.114, 11.596], [0.237, 0.528, 5.915], [6.647, 10.227, 7.726], [4.456, 2.57, 5.608], [3.451, 2.866, 6.864], [8.144, 9.0, 11.405], [1.895, 8.942, 5.772], [2.4, 6.214, 11.8], [9.952, 2.892, 6.736], [6.951, 3.549, 5.238], [3.434, 4.455, 7.146], [9.718, 8.455, 5.62], [8.378, 7.651, 6.155], [3.716, 3.44, 15.839], [9.908, 3.497, 9.289], [3.227, 8.516, 6.627], [5.661, 1.298, 12.743], [0.886, 6.641, 11.858], [3.904, 10.14, 11.514], [3.613, 6.975, 6.299], [5.695, 7.046, 13.6], [4.997, 4.0, 9.505], [6.135, 9.835, 6.229], [8.856, 5.983, 9.987], [0.512, 7.299, 9.065], [9.176, 8.721, 12.636], [0.296, 9.447, 7.827], [5.799, 5.492, 6.604], [6.305, 6.816, 12.146], [1.584, 9.406, 10.334], [1.633, -0.558, 21.197], [5.468, 8.196, 20.718], [7.673, 5.915, 12.296], [0.264, -0.555, 22.67], [5.86, 4.161, 14.509], [9.47, 1.191, 22.298], [1.632, 6.442, 21.196], [9.47, 8.19, 22.3], [0.514, 9.185, 15.24], [8.145, 2.13, 12.959], [4.04, 2.326, 18.498], [7.278, 10.244, 14.022], [5.513, 6.444, 22.676], [5.51, 6.208, 15.369], [8.325, -0.559, 22.726], [7.169, 4.686, 18.492], [2.745, 1.192, 20.914], [8.963, 9.235, 14.888], [5.881, 1.906, 16.335], [3.928, 2.223, 11.028], [0.265, 6.444, 22.671], [8.324, 2.942, 22.724], [4.217, 8.19, 22.301], [6.881, 6.442, 21.202], [6.951, 2.789, 19.06], [0.217, 4.697, 20.713], [1.756, 0.327, 14.492], [7.993, 1.192, 20.914], [4.837, 10.183, 17.59], [0.986, 6.311, 14.79], [5.634, 1.224, 18.527], [1.632, 2.942, 21.197], [0.631, 8.277, 18.627], [8.324, 6.441, 22.727], [5.513, -0.557, 22.675], [7.994, 4.693, 20.913], [8.628, 7.391, 14.91], [2.48, 2.595, 17.406], [7.995, 8.191, 20.914], [5.513, 2.943, 22.676], [4.217, 4.691, 22.302], [7.73, 9.687, 16.424], [1.277, 2.968, 19.012], [4.218, 1.19, 22.303], [2.166, 7.905, 15.415], [9.018, 4.615, 17.948], [0.218, 8.196, 20.714], [5.467, 4.696, 20.719], [2.123, 8.103, 17.28], [0.264, 2.943, 22.669], [3.072, 2.942, 22.724], [9.286, 8.23, 18.012], [1.895, 1.112, 16.322], [10.261, 2.532, 12.637], [3.103, 1.408, 13.374], [6.882, -0.559, 21.203], [7.064, -0.369, 19.082], [6.0, 7.745, 16.488], [0.955, 3.397, 13.992], [3.073, -0.559, 22.725], [2.168, 4.687, 14.854], [0.217, 1.196, 20.712], [2.746, 8.192, 20.91], [1.472, -0.549, 19.101], [9.469, 4.691, 22.299], [6.881, 2.942, 21.202], [5.466, 1.197, 20.718], [0.388, 4.684, 18.536], [1.226, 6.381, 19.07], [3.072, 6.441, 22.724], [7.339, 8.459, 18.024], [2.745, 4.692, 20.912], [3.578, 6.312, 15.452], [7.001, 6.578, 18.997], [1.737, 9.418, 12.874], [6.748, 3.546, 12.843], [3.255, 7.618, 11.614], [8.099, 1.929, 10.628], [9.294, 1.002, 19.449], [2.723, 3.617, 11.776], [5.91, 4.612, 16.897], [10.48, 0.795, 13.638], [3.008, 9.723, 17.918], [0.11, 10.053, 12.035], [5.544, 9.926, 15.62], [9.838, 6.466, 13.309]]}, "notes_on_the_results": {"known_limit": "Where our DFT code holds a lanthanide's 4f shell in the core, it uses pslibrary's PAW files with an added f projector. That projector was set by agreement with VASP, so a repeat in VASP isn't wholly independent. "}, "run_times": ["melt and quench of 2 cells with the learned potential PET-MAD, 64 runs (158 atoms): 2,567 to 4,824 s each on 4 vCPUs (AMD EPYC, Intel Xeon).", "r²SCAN relaxation in our DFT code, 128 runs (158 atoms): 110 to 700 s each on 16 vCPUs (AMD EPYC, Intel Xeon).", "HSE06 single point in our DFT code, 4 runs (158 atoms): 462 to 659 s each on 16 vCPUs (AMD EPYC)."]}